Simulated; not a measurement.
{"formula": "HoYCBr2", "space_group": "P3m1", "property": "refractive index and optical absorption", "method": {"name": "r²SCAN+rVV10 by independent particles, moved to HSE06's gap, without excitons, local fields, phonons or spin–orbit coupling", "program": "our DFT code", "known_error": "We have no test with 4f electrons held in the core, and in our tests on 54 other crystals with direct gaps over 1.2 eV, it missed the refractive index measured below the gap by 3% on average."}, "notes": ["Local fields would lower the index and the absorption most for light polarised perpendicular to its layers. In our tests on four layered semiconductors, that index less the one within the layers was 0.2 to 0.6 too high, so a large birefringence may be half the real one, and a small one many times too small or of the wrong sign. The 4f electrons of Ho are held in the core, so every transition from or to them is missing, and the real crystal can absorb light below these onsets.", "The onsets share the error of HSE06's gap. In our tests on six semiconductors with 4f electrons in the core, HSE06's gap was narrower than the measured one, mostly an edge of absorption, by 0.35 eV on average and by up to 0.6.", "The remaining notes are on the crystal's structure and ground state.", "Ho is calculated as trivalent, with its 4f electrons held in the core, so their moment and levels are left out. Its PAW file is pslibrary's, regenerated with an added f projector that was set by agreement with VASP."], "caution": "The crystal's structure or ground state is in some doubt; see the notes after the results.", "values": {"refractive_index_at_long_wavelengths": 2.6, "electronic_permittivity": 6.78, "refractive_index_at_589_nm": 2.52, "refractive_index_at_589_nm_by_polarisation": {"across c": 2.52, "along c": 2.63}, "birefringence_at_long_wavelengths": 0.296, "birefringence_at_589_nm": 0.107, "abbe_number": null, "onset_of_direct_absorption_at_1_per_μm_eV": 1.62, "onset_above_band_gap_eV": 0.1, "onset_of_direct_absorption_at_10_per_μm_eV": 1.66, "direct_absorption_at_589_nm_per_μm": 19, "efficiency_of_an_ideal_solar_cell_0.5_μm_thick_by_direct_absorption_percent": 27.8}, "structure": {"cell": {"a": 3.732, "c": 9.705}, "sites": [["Ho", "1a", 0, 0, 0], ["Y", "1b", "1/3", "2/3", 0.273], ["C", "1c", "2/3", "1/3", 0.1351], ["Br", "1a", 0, 0, 0.4714], ["Br", "1b", "1/3", "2/3", 0.8038]], "relaxed_in": "r²SCAN+rVV10", "starting_structure": "a calculated one from the Open Quantum Materials Database"}, "ground_state": {"method": "r²SCAN+rVV10", "program": "our DFT code", "energy_above_hull_meV_per_atom": 1, "magnetic_order_without_4f_moments": "none"}, "notes_on_the_results": {"notes": ["Every transition is moved up by 0.47 eV, which makes the least direct gap 1.62 eV, as in HSE06. The band gap in HSE06 is 1.52 eV, and without phonons nothing is absorbed between the two.", "The transition across r²SCAN+rVV10's least direct gap, at M, is allowed: its Kane energy 2|p|²/m is 1.08 eV, as a mean over polarisations (1.6 across c and 0.00 along c).", "Some polarisation reaches 1 per μm at 1.62 eV, and at 1.84 eV all of them do, a spread of 0.22 eV. By axis, it is first reached at 1.62 eV across c and 1.84 eV along c.", "Up to 9 eV, the mean ε₂, smoothed by 0.1 eV, has 5 peaks, of which the lowest in energy and the most prominent are 5.5 at 1.8 eV, 4.0 at 3.1 eV, 6.1 at 6.9 eV and 8.5 at 7.7 eV.", "Light of 589 nm lies above the direct gap, so the index there is the real part of a complex one, which we haven't tested and which can change fast with the wavelength. The mean index doesn't rise from 656 nm to 486, where it is 2.83 and 2.37, so it has no Abbe number.", "Sunlight (AM1.5G) offers 28.4 mA/cm² above the band gap of 1.52 eV, of which a film 500 nm thick on a mirror, with no reflection at its front, absorbs 24.8 by direct transitions. With only the radiative loss of a perfect absorber with that gap, a film's efficiency would be 27.8%.", "The remaining notes are on the crystal's structure and ground state.", "At its size, the gap in r²SCAN+rVV10 is typically 20 to 40% too narrow, by our tests, and can be under half the real one."]}, "run_times": {"this_property": ["Our DFT code, HSE06 single point with band energies (5 atoms, 144 k-points, bands at 4 k-points): 82 s on 16 vCPUs (Intel Xeon).", "Our DFT code, r²SCAN+rVV10 single point with independent-particle optics (5 atoms, 144 k-points, 53 bands, k·p interpolation between the k-points): 32 s on 4 vCPUs (Intel Xeon).", "Our DFT code, r²SCAN+rVV10 single point with independent-particle optics (5 atoms, 144 k-points, 1 k-point for the optics, 19 empty bands): 26 s on 4 vCPUs (Intel Xeon).", "Together these used 26 vCPU-minutes."]}}